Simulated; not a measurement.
{"film": "Mo", "face": "Mo(110)", "precursor": "MoO2(acac)2", "co_reactants": ["HI", "H2"], "abbreviations": {"Hacac": "acetylacetone (enol), C5H8O2", "acac": "acetylacetonate, C5H7O2"}, "about": "A calculated cycle of thermal atomic layer deposition (ALD), in growth on one face of the film itself, so it says nothing of nucleation on another material. Its values are calculated, and use a measurement only where they say so. The precursor and the process may never have been tried, and volatility wasn't calculated. * marks an adsorbed species, (g) a gas and (s) a solid. Formulas show which atoms are joined, and no multiple bonds.", "caveat": "In rev-vdW-DF2's tests of this slab with Cl, CO and an adatom, a finer k-mesh than the energies' moved an energy of adsorption by up to 0.03 eV (1.5%), a wider cell (where the site was the same) by 0.02 eV (0.8%), and more held layers by 0.02 eV (0.9%), where the percentages are of those energies' mean size.", "series": ["Thermal ALD on Mo(110) with HI and then H2, in which the metal's precursor changes", "Thermal ALD on Mo(110) from MoO2(acac)2, in which the co-reactant changes", "Thermal ALD from MoO2(acac)2 and HI and then H2, in which the film or its face changes"], "conditions": "MoO2(acac)2 at 10 Pa for 2 s, then HI at 100 Pa for 10 s, then H2 at 100 Pa for 10 s, each followed by 5 s in vacuum.", "method": {"slab": "The slab was cut from the crystal at rev-vdW-DF2's lattice (a = 3.149 Å), and is 6.7 Å thick, with its lowest 50% of atoms held.", "dft": "Plane-wave PAW DFT in our DFT code. Each adsorbed fragment and each step was calculated alone on a slab about 11 to 14 Å wide. Learned potentials proposed poses and paths, and rev-vdW-DF2 gave the structures and the adsorbates' harmonic vibrations. r²SCAN+rVV10, optB88-vdW and RPBE are single points on those. optB88-vdW is close kin to rev-vdW-DF2, so their agreement shows little. RPBE has no dispersion, and can leave a molecule unbound on those structures, which acts as a false barrier to its landing, so its kinetics means little for bulky precursors.", "network": "The steps were listed by rule: the loss of each ligand, the scissions of small fragments, chosen transfers of H and of ligands, and the ways to volatile products. A step outside that list may be faster. A metal complex or silane that any of our cycles doses is taken only in the pose in which it lands, even where a step makes it on the face. Some have a form that is lower by 0.2 to about 2 eV, so such a step can be far too slow. A larger ligand breaks down only by the one or two routes that a rough search with the learned potential PET-MAD found easiest, and takes H in one order. That choice matters: for one Ru precursor, adding other cycles' carbon fragments cut the growth 7 to 600 times, and the precursor's own deposition thousands of times.", "rates": "Harmonic transition-state theory, on the adsorbates' own modes less a saddle's lowest, with those under 50 cm⁻¹ raised to that, and ideal gases with their full entropy. There's no tunnelling, and equivalent paths count once. Diffusion and a molecule's landing in its adsorbed state are assumed to have no barrier. An atom joins or leaves a solid, with no barrier, as a bare adatom. On a flat face a lone one usually lies well above the solid, so the last ligand may leave more easily at a real step or island. A metal atom can also do so with one of the face's O, as at a kink, and in a further run with one halogen. Either can give etching, which may or may not be real. Where DFT's layers of a compound film's own elements, or of Al or Zn, gather into islands, atoms also pass straight between those and the solids, which can speed etching as well as growth, though a step's values are a lone adatom's. Other atoms first have to leave theirs.", "simulation": "Our own mean-field rate equations, with 15 sites a nm² and nothing fitted to measurements, ran from the clean face for up to 100 cycles. Residues can go on building up for thousands, so even a growth that isn't marked as still changing may later fall, or stop. By-products never return, one with a metal, Si or B but no C or H leaves no faster than its vapour pressure in that functional allows (where it isn't also a reactant, and the calculated solids and 100 Pa of O2 can make it up; RPBE's is often many powers of ten above the others', and can give false etching), and the face keeps its structure. In a cycle, residues stay on top and block the face, and a solid that their chemical potentials favour is only noted. The precursor was also run by itself, on the steps that all its cycles on this face share, and once more with its metal's carbides, nitrides, oxides and phosphides free to grow and one atomic layer of the film within reach. Any carbon of its own can also become graphite, with no barrier, in a third such run, and in no other. In those three its own O, and its N except on a nitride, are crowded as its other fragments are. No other solid has a surface of its own, so the model can miss the growth of an oxide that ends a real window. The cycles ended sooner only where they repeated exactly, or were very slow to integrate. Any others are marked as still changing if their deposit varied by over 5% plus 0.005 atoms a nm² in the last 30, unless they swing. A swing's mean can depend on the time steps. Bare foreign adatoms that are under 1e-20 a site name no solid, unless the face also holds islands of them, or bare carbon chains. A gas whose solids weren't calculated is assumed to have another halide's vapour pressure: MoOI4 takes MoOBr4's. In rev-vdW-DF2 at 300 °C, 37 pairs of one metal's like chlorides, bromides and iodides, of which at least one was under 100 Pa, differed by a mean 0.8 powers of ten (6% of the free energy of vaporisation), and Mo's and Rh's fluorides by up to 4.", "crowding": "A fragment's binding weakens as in DFT's layers of it, or of one with the same two or more atoms other than H, and steeply beyond the densest, which a small cell can make too sharp for a large ligand. Any other, and NH3, is raised by the layer's spreading pressure times its van der Waals footprint, and if it's volatile by at most its binding. Any attraction in DFT's layers is left out, unless single atoms gather into islands. A gas with a calculated vapour pressure counts as volatile above 1e-4 Pa, a sharp switch that can itself start or stop the growth. Only this cycle's own layers lend their curves, so another cycle on this face may crowd the same fragment differently. A molecule that may lie on top of the layer takes almost no room, so one that evaporates slowly can pile up past a layer. A metal complex's saddle is raised as its reactants are, and any other by the mean of its two sides. There are no hydrogen bonds between unlike species, so NH3 and H2O are hindered too much. In 5678 of our rev-vdW-DF2 calculations of a fragment or a saddle in a layer of another, made after this rule was chosen, the mean rise was 0.52 eV, and 0.80 eV by this rule, whose mean error was 0.50 eV (77% of the rises' mean size). 40% of those layers were of O, CO, Cl or F, and 75% on pure metals. A full layer can jam, since a step's products need their whole size in it, which can give a false lack of growth. Growth can be very sensitive to those sizes: making one residue 7% smaller cut one cycle's a hundredfold, and giving fragments that differ only in H their own sizes, in place of one, moved some onsets by over 200 K, in several functionals alike. The model also assumes that H crowds only H, that bare metal atoms crowd only each other, that a co-reactant's own O, N, halogen, Si, B, Al or Zn species crowd only each other (but for O beside a halide or oxide precursor), and that all the rest crowd each other. In DFT's layers those groups do crowd each other. The assumption stands in for a real layer's defects and for reactions on top of it, so the groups' amounts can add up to more than a real face holds. One further run has a single group. Where a layer was calculated in two cells, and its lone fragment binds more strongly in the wider one than in the narrower, that gain is left out, as is any smaller repulsion."}, "checks_against_measurements": ["This model missed our pass mark against published processes (70% of each outcome right, and temperatures within 50 K, better than guessing their median and 75% in order). So did an earlier version, whose cases guided its changes. It ran at its own doses, on flat faces, and is fitted to no case, but wasn't built blind to any. Growth counted, self-limited or not, at any temperature that the paper tried, unless one foreign solid stayed favoured. The figures are rev-vdW-DF2's. Its new cases are too few for a pass. Of 6 processes that grew the metal, it grew it in 3, but all of those are just old cases with one more dose. In 6 that grew an oxide or a nitride, it grew no metal, but nothing else either. For 7 precursors, its temperatures of decomposition were a mean 219 K from the published ones (42% of the absolute temperature; +162 K with its sign), or 120 K (23%; +40 K) if their carbon can become graphite, against 85 K for guessing their median. Many of the published ones are only upper bounds, and one is disputed. On the old cases, which are no test of the changes, it grew the metal in 19 of the 24 that did (RPBE in 4, and rev-vdW-DF2 in 2 if every adsorbate crowds every other), and wrongly in 3 of the 11 that didn't. It was off by 78 K (16%; +58 K) in 18 lowest reported temperatures of growth, against 47 K for guessing, and by 267 K (50%; +255 K) in 8 of decomposition, or 126 K (24%; +37 K) with graphite, against 86 K. Temperatures outside 50 to 650 °C count as those ends, and without graphite 9 of the 15 precursors didn't decompose below 650 °C. Most of the processes that grew the metal burn the ligands of Ru, Rh or Ir, and none confirms the model's growth from a chloride, or of a silicide or an aluminide.", "Every one was too far uphill in every method, so the methods' spread doesn't show this error. VASP repeated three of them in all but RPBE, and was a further 0.05 to 0.36 eV uphill (2% to 13% of the error). In rev-vdW-DF2, 93 differences between them of over 0.3 eV (5.1 on average) were 15% off, and 95% had the right sign. So rev-vdW-DF2 missed our pass mark (0.5 eV and 15%). For 3 that burn two precursors' ligands, the mean absolute error was 5.53 eV (8.9% of the mean size) in rev-vdW-DF2, 4.46 (7.1%) in r²SCAN+rVV10, 5.67 (9.1%) in optB88-vdW and 4.88 (7.8%) in RPBE. So rev-vdW-DF2 missed our pass mark (the same).", "Against 15 barriers of small molecules on Ru, Rh, Ir and NiAl, derived from measurements (three are those of functionals that match molecular beams, one of them RPBE), the mean absolute error was 0.41 eV (46% of the mean size) in rev-vdW-DF2, 0.50 (55%) in r²SCAN+rVV10, 0.35 (39%) in optB88-vdW and 0.16 (18%) in RPBE. On average rev-vdW-DF2 put the 7 from the gas 0.56 eV (77%) too low, the 5 splittings on the surface 0.29 eV (31%) too low and the 3 recombinations 0.28 eV (22%) too high. In rev-vdW-DF2, 29 differences between them of over 0.2 eV (0.87 on average) were 58% off, and 86% had the right sign. So rev-vdW-DF2 missed our pass mark (0.2 eV and 25%, with differences under 50% off and 85% right in sign). RPBE met it. Trends between faces are barely tested. No measured case had a halogen, a precursor or a large ligand, or was on Mo or a silicide.", "Against 9 binding energies of H, O and small molecules on Ru, Rh and Ir, derived from measurements, the mean absolute error was 0.33 eV (29% of the mean size) in rev-vdW-DF2, 0.49 (43%) in r²SCAN+rVV10, 0.33 (29%) in optB88-vdW and 0.29 (25%) in RPBE. In rev-vdW-DF2, all of them were too strong. RPBE's error is mostly that of NH₃ and two alkanes, which it binds too weakly or not at all. In rev-vdW-DF2, 7 differences between them of over 0.2 eV (0.61 on average) were 25% off, and 100% had the right sign. So rev-vdW-DF2 missed our pass mark (0.2 eV and 25%, with differences under 50% off and 85% right in sign). Trends between faces are barely tested. No measured case had a halogen, a precursor or a large ligand, or was on Mo or a compound."], "this_network": {"fragments": 111, "steps": {"with a saddle": 194, "with no saddle on their lowest proposed path": 1, "with an estimated top": 8, "dropped, since a fragment of theirs falls apart by itself": 5}, "layers": 12}, "how_steps_are_given": "Each functional's list is the reaction energy and the barrier (electronic, in eV), and log10 of the rate constant per second at 200, 300 and 400 °C. All are for the bare face, and count from reactants that lie apart, so crowding changes them. A rate is the constant times each reactant's coverage, and a landing's is for one site at its dose's pressure. The bonds and the prefactor are rev-vdW-DF2's, and the prefactor goes with the electronic barrier at 300 °C. The lists of fastest steps rank only scissions, chosen transfers and desorption, and not additions or most other reverse steps, which may be faster.", "cycle": {"simulation": "rev-vdW-DF2's at 650 °C", "outcome": "self-limited growth, with solid MoC favoured", "its last cycle's balance for each Mo atom, to two figures, without traces but with side reactions, which an endless supply of gas can make huge": "MoO2(acac)2(g) + 14000 HI(g) → Mo(s) + 0.064 C2H4(g) + 1.9 C2H2(g) + 6 CO(g) + 6800 H2(g) + 5100 I2(g) + 0.057 CH3(g) + 3400 I(g)", "doubt": "For its gases to leave at 650 °C, the model's crowding has to weaken their binding: I2's by at least 2.2 eV. On a real face they may stay, or react in another way.", "route": "One closed route along that cycle's net flows, for one unit of Mo. Others run beside it, so its net reaction needn't be the balance. On balance this route takes up no HI and H2.", "net": {"reaction": "MoO2(acac)2(g) → Mo(s) + 2 C2H2(g) + 6 CO(g) + 5 H2(g)", "electronic energy, and free energy at 200, 300 and 400 °C with each gas at 1 bar, in eV": {"rev-vdW-DF2": [15.24, 5.29, 3.55, 1.81], "r²SCAN+rVV10": [16.47, 6.51, 4.78, 3.04], "optB88-vdW": [15.02, 5.06, 3.32, 1.58], "RPBE": [13.12, 3.16, 1.43, -0.31]}, "agreement": "The functionals agree on the sign at 300 °C, where they differ by up to 3.35 eV, or 102% of its mean size.", "by_other_methods": {"about": "Enthalpy at 298 K, partly from measurement. The gases and the solid's free atoms are in each method, in Gaussians, with rev-vdW-DF2's vibrations. The atoms condense by their elements' measured enthalpies of sublimation (CRC Handbook, 2000), and a compound forms from its elements in rev-vdW-DF2. It has no spin–orbit coupling, whose lowering of a heavy atom would put deposition further downhill. No rate or simulation uses it. Against the tabulated enthalpies of 12 reductions of gaseous halides and oxides by H₂, the mean absolute error was 0.46 eV (20% of the mean size) in ωB97M-V, 0.55 (23%) in ωB97M(2) and 0.35 (15%) in CCSD(T). So ωB97M-V missed our pass mark (0.5 eV and 15%). On the 26 reactions by which the slabs' methods were checked, the mean absolute error was 0.72 eV (21% of the mean size) in ωB97M-V, 0.85 (25%) in ωB97M(2) and 0.32 (9.4%) in CCSD(T). On the 3 that burn ligands, the mean absolute error was 1.68 eV (2.7% of the mean size) in ωB97M-V, 1.68 (2.7%) in ωB97M(2) and 0.32 (2.1%) in CCSD(T) (on the 1 that gave a value). No scored case had Rh or Ir.", "enthalpy_at_25_°C_eV": {"CCSD(T)": 10.32, "ωB97M-V": 10.43, "ωB97M(2)": 11.14}}}, "doses": [{"dose": "MoO2(acac)2", "sum": "MoO2(acac)2(g) → Mo(s) + 6 CO(g) + 7 H2(g) + 2 C2*", "steps": [{"step": "MoO2(acac)2(g) → MoO2(acac)2*", "rev-vdW-DF2": [-6.0, 0.0, 3.7, 3.6, 3.6], "r²SCAN+rVV10": [-6.67, 0.0, 3.7, 3.6, 3.6], "optB88-vdW": [-5.95, 0.0, 3.7, 3.6, 3.6], "RPBE": [-2.74, 0.0, 3.7, 3.6, 3.6]}, {"step": "MoO2(acac)2* → MoO2(CH3C(O)CC(CH3)O)(acac)* + H*", "rev-vdW-DF2": [7.8, 8.7, 9.3], "r²SCAN+rVV10": [-1.36, 0.68, 6.9, 7.9, 8.6], "optB88-vdW": [-0.97, 0.68, 6.9, 7.9, 8.7], "RPBE": [0.07, 0.7, 6.6, 7.7, 8.5], "bonds_at_the_saddle": "C–H 1.57 Å", "log10_prefactor": 13.9}, {"step": "MoO2(CH3C(O)CC(CH3)O)(acac)* → MoO2(acac)* + CH3C(O)CC(CH3)O*", "rev-vdW-DF2": [-0.93, 0.7, 6.0, 7.3, 8.3], "r²SCAN+rVV10": [-0.88, 0.92, 3.7, 5.4, 6.6], "optB88-vdW": [-0.82, 0.63, 6.7, 7.9, 8.8], "RPBE": [-1.14, 0.24, 10.9, 11.4, 11.7], "bonds_at_the_saddle": "Mo–O 3.18 Å", "log10_prefactor": 13.5}, {"step": "MoO2(acac)* → MoO(acac)* + O*", "rev-vdW-DF2": [-0.91, 0.22, 10.4, 10.9, 11.3], "r²SCAN+rVV10": [-0.95, 0.3, 9.6, 10.2, 10.7], "optB88-vdW": [-1.0, 0.12, 11.5, 11.8, 12.0], "RPBE": [-1.32, 0.0, 13.0, 13.1, 13.1], "bonds_at_the_saddle": "Mo–O 2.63 Å", "log10_prefactor": 12.9}, {"step": "MoO(acac)* → MoO* + acac*", "rev-vdW-DF2": [0.57, 0.98, 2.5, 4.3, 5.6], "r²SCAN+rVV10": [0.58, 1.04, 1.8, 3.7, 5.1], "optB88-vdW": [0.51, 0.91, 3.1, 4.8, 6.0], "RPBE": [0.62, 1.09, 1.2, 3.3, 4.7], "bonds_at_the_saddle": "Mo–O 2.86 Å", "log10_prefactor": 12.9}, {"step": "acac* → CH3C(O)CC(CH3)O* + H*", "rev-vdW-DF2": [-0.52, 0.48, 9.3, 10.0, 10.5], "r²SCAN+rVV10": [-0.54, 0.42, 10.0, 10.6, 11.0], "optB88-vdW": [-0.47, 0.6, 8.1, 9.0, 9.6], "RPBE": [-0.58, 0.58, 8.3, 9.2, 9.8], "bonds_at_the_saddle": "C–H 1.56 Å", "log10_prefactor": 14.3}, {"step": "CH3C(O)CC(CH3)O* → CH3C(O)CC(CH2)O* + H*", "times": "2", "rev-vdW-DF2": [0.65, 6.6, 7.6, 8.3], "r²SCAN+rVV10": [-0.31, 0.61, 7.1, 8.0, 8.6], "optB88-vdW": [-0.15, 0.73, 5.9, 7.0, 7.8], "RPBE": [0.01, 0.84, 4.6, 6.0, 6.9], "bonds_at_the_saddle": "C–H 1.45 Å", "log10_prefactor": 13.4}, {"step": "CH3C(O)CC(CH2)O* → CH3C(O)CC(CH)O* + H*", "times": "2", "rev-vdW-DF2": [-0.21, 0.84, 5.2, 6.5, 7.4], "r²SCAN+rVV10": [-0.36, 0.84, 5.3, 6.5, 7.4], "optB88-vdW": [-0.07, 0.99, 3.6, 5.2, 6.3], "RPBE": [0.0, 0.99, 3.6, 5.2, 6.3], "bonds_at_the_saddle": "C–H 1.62 Å", "log10_prefactor": 13.9}, {"step": "CH3C(O)CC(CH)O* → CH2C(O)CC(CH)O* + H*", "times": "2", "rev-vdW-DF2": [0.01, 0.87, 5.1, 6.4, 7.4], "r²SCAN+rVV10": [-0.07, 0.91, 4.7, 6.1, 7.1], "optB88-vdW": [0.07, 0.96, 4.2, 5.7, 6.7], "RPBE": [0.18, 1.0, 3.7, 5.3, 6.4], "bonds_at_the_saddle": "C–H 1.51 Å", "log10_prefactor": 14.1}, {"step": "CH2C(O)CC(CH)O* → CH2C(O)CC(C)O* + H*", "times": "2", "rev-vdW-DF2": [-0.36, 5.1, 6.4, 7.3], "r²SCAN+rVV10": [-0.43, 0.86, 4.4, 5.8, 6.9], "optB88-vdW": [-0.36, 0.82, 4.8, 6.2, 7.1], "RPBE": [-0.34, 0.81, 4.9, 6.3, 7.2], "bonds_at_the_saddle": "C–H 1.52 Å", "log10_prefactor": 13.4}, {"step": "CH2C(O)CC(C)O* → CH2C(C)O* + CCO*", "times": "2", "rev-vdW-DF2": [-0.4, 0.64, 7.0, 8.2, 9.1], "r²SCAN+rVV10": [-0.35, 0.83, 5.0, 6.5, 7.6], "optB88-vdW": [-0.44, 7.6, 8.7, 9.5], "RPBE": [-0.71, 0.3, 10.7, 11.2, 11.7], "bonds_at_the_saddle": "C–C 1.93 Å", "log10_prefactor": 13.8}, {"step": "CH2C(C)O* → CHC(C)O* + H*", "times": "2", "rev-vdW-DF2": [0.09, 1.0, 4.0, 5.5, 6.7], "r²SCAN+rVV10": [0.02, 1.05, 3.5, 5.2, 6.3], "optB88-vdW": [0.2, 1.1, 2.9, 4.6, 5.9], "RPBE": [0.22, 1.14, 2.5, 4.4, 5.6], "bonds_at_the_saddle": "C–H 1.67 Å", "log10_prefactor": 14.4}, {"step": "CHC(C)O* → CCO* + CH*", "times": "2", "rev-vdW-DF2": [-0.78, 0.52, 7.9, 8.9, 9.5], "r²SCAN+rVV10": [-0.86, 0.51, 8.0, 8.9, 9.6], "optB88-vdW": [-0.8, 0.52, 7.9, 8.8, 9.5], "RPBE": [-0.98, 0.49, 8.2, 9.1, 9.7], "bonds_at_the_saddle": "C–C 1.98 Å", "log10_prefactor": 13.4}, {"step": "CCO* → CO* + C*", "times": "4", "rev-vdW-DF2": [-0.3, 0.84, 4.9, 6.4, 7.5], "r²SCAN+rVV10": [-0.37, 0.89, 4.4, 6.1, 7.2], "optB88-vdW": [-0.3, 5.4, 6.9, 7.9], "RPBE": [-0.23, 0.64, 7.0, 8.2, 9.1], "bonds_at_the_saddle": "C–C 1.78 Å", "log10_prefactor": 13.9}, {"step": "MoO* → Mo(s) + O*, as at a kink, with no saddle by assumption", "reaction_energy_eV": {"rev-vdW-DF2": -1.58, "r²SCAN+rVV10": -1.63, "optB88-vdW": -1.51, "RPBE": -1.52}}, {"step": "CH* → C* + H*", "times": "2", "rev-vdW-DF2": [-0.01, 1.11, 2.3, 4.2, 5.5], "r²SCAN+rVV10": [-0.03, 1.18, 1.5, 3.5, 4.9], "optB88-vdW": [0.04, 1.17, 1.6, 3.6, 5.0], "RPBE": [0.16, 1.24, 0.9, 3.0, 4.5], "bonds_at_the_saddle": "C–H 1.53 Å", "log10_prefactor": 13.9}, {"step": "2 C* → C2*", "times": "2", "rev-vdW-DF2": [-0.13, 1.65, -4.3, -1.3, 0.9], "r²SCAN+rVV10": [-0.1, 1.72, -5.0, -1.9, 0.4], "optB88-vdW": [-0.21, -3.5, -0.6, 1.4], "RPBE": [-0.35, 1.39, -1.5, 1.1, 2.8], "bonds_at_the_saddle": "C–C 2.06 Å", "log10_prefactor": 13.2}, {"step": "C* + O* → CO*", "times": "2", "rev-vdW-DF2": [1.73, 2.56, -13.8, -9.0, -5.7], "r²SCAN+rVV10": [1.88, 2.79, -16.1, -11.0, -7.4], "optB88-vdW": [1.71, 2.54, -13.5, -8.8, -5.5], "RPBE": [1.4, 2.42, -12.3, -7.8, -4.7], "bonds_at_the_saddle": "C–O 1.88 Å", "log10_prefactor": 13.5}, {"step": "CO* → CO(g)", "times": "6", "rev-vdW-DF2": [1.97, 1.97, -4.7, -1.1, 1.4], "r²SCAN+rVV10": [2.17, 2.17, -6.7, -2.8, -0.1], "optB88-vdW": [1.91, 1.91, -4.0, -0.5, 1.8], "RPBE": [1.45, 1.45, 0.9, 3.5, 5.3], "log10_prefactor": 16.2}, {"step": "2 H* → H2*, with no saddle by assumption", "times": "7", "note": "Many starts of H2* fell apart as they relaxed on the learned potential PET-MAD, so the simulation lets it split and rejoin with no saddle, beside any path that has one. DFT didn't test that.", "reaction_energy_eV": {"rev-vdW-DF2": 1.01, "r²SCAN+rVV10": 1.13, "optB88-vdW": 0.99, "RPBE": 0.95}}, {"step": "H2* → H2(g)", "times": "7", "rev-vdW-DF2": [0.4, 0.4, 10.5, 11.1, 11.6], "r²SCAN+rVV10": [0.49, 0.49, 9.5, 10.3, 10.9], "optB88-vdW": [0.35, 0.35, 11.0, 11.6, 11.9], "RPBE": [0.21, 0.21, 12.6, 12.8, 13.0], "log10_prefactor": 14.7}]}, {"dose": "H2", "sum": "2 H2(g) + 2 C2* → 2 C2H2(g)", "steps": [{"step": "H2(g) → H2*", "times": "2", "rev-vdW-DF2": [-0.4, 0.0, 5.8, 5.7, 5.7], "r²SCAN+rVV10": [-0.49, 0.0, 5.8, 5.7, 5.7], "optB88-vdW": [-0.35, 0.0, 5.8, 5.7, 5.7], "RPBE": [-0.21, 0.0, 5.8, 5.7, 5.7]}, {"step": "H2* → 2 H*, with no saddle by assumption", "times": "2", "note": "Many starts of H2* fell apart as they relaxed on the learned potential PET-MAD, so the simulation lets it split and rejoin with no saddle, beside any path that has one. DFT didn't test that.", "reaction_energy_eV": {"rev-vdW-DF2": -1.01, "r²SCAN+rVV10": -1.13, "optB88-vdW": -0.99, "RPBE": -0.95}}, {"step": "C2* + H* → CHC*", "times": "2", "rev-vdW-DF2": [0.15, 1.15, 1.3, 3.4, 4.9], "r²SCAN+rVV10": [0.21, 1.24, 0.4, 2.6, 4.2], "optB88-vdW": [0.14, 1.19, 0.9, 3.0, 4.6], "RPBE": [0.1, 1.15, 1.3, 3.4, 4.9], "bonds_at_the_saddle": "C–H 1.39 Å", "log10_prefactor": 13.5}, {"step": "CHC* + H* → C2H2*", "times": "2", "rev-vdW-DF2": [0.03, 1.1, 2.0, 4.1, 5.5], "r²SCAN+rVV10": [0.08, 1.2, 1.0, 3.2, 4.8], "optB88-vdW": [0.01, 1.11, 1.9, 4.0, 5.4], "RPBE": [-0.01, 1.1, 2.0, 4.1, 5.5], "bonds_at_the_saddle": "C–H 1.69 Å", "log10_prefactor": 13.8}, {"step": "C2H2* → C2H2(g)", "times": "2", "rev-vdW-DF2": [4.13, 4.13, -26.5, -18.9, -13.6], "r²SCAN+rVV10": [4.46, 4.46, -30.1, -21.9, -16.1], "optB88-vdW": [3.98, 3.98, -24.9, -17.6, -12.5], "RPBE": [3.41, 3.41, -18.9, -12.6, -8.2], "log10_prefactor": 17.4}]}]}, "competing_reactions": {"fastest_steps_of_each_reactant_and_ligand": {"MoO2(acac)2*": [{"step": "MoO2(acac)2* → MoO2(acac)* + acac*", "rev-vdW-DF2": [0.04, 12.0, 12.1, 12.2], "r²SCAN+rVV10": [-1.7, 0.09, 11.5, 11.7, 11.8], "optB88-vdW": [-1.32, 0.04, 12.1, 12.2, 12.3], "RPBE": [-0.49, 0.23, 10.1, 10.5, 10.8], "bonds_at_the_saddle": "Mo–O 2.63 Å", "log10_prefactor": 12.5}, {"step": "MoO2(acac)2* → MoO(acac)2* + O*", "rev-vdW-DF2": [10.6, 10.9, 11.2], "r²SCAN+rVV10": [-1.76, 0.24, 10.1, 10.5, 10.8], "optB88-vdW": [-1.47, 0.2, 10.5, 10.8, 11.1], "RPBE": [-0.64, 0.46, 7.7, 8.5, 9.1], "bonds_at_the_saddle": "Mo–O 2.32 Å", "log10_prefactor": 12.6}, {"step": "MoO2(acac)2* → MoO2(CH3C(O)CC(CH3)O)(acac)* + H*", "values": "as above"}, {"step": "MoO2(acac)2* → MoO2(acac)2(g)", "rev-vdW-DF2": [6.0, 6.0, -42.7, -31.5, -23.7], "r²SCAN+rVV10": [6.67, 6.67, -49.8, -37.4, -28.7], "optB88-vdW": [5.95, 5.95, -42.2, -31.1, -23.3], "RPBE": [2.74, 2.74, -8.0, -2.9, 0.7], "log10_prefactor": 21.3}], "HI*": [{"step": "HI* → H* + I*", "rev-vdW-DF2": [-2.44, 0.02, 12.4, 12.4, 12.4], "r²SCAN+rVV10": [-2.66, 0.01, 12.4, 12.4, 12.4], "optB88-vdW": [-2.44, 0.03, 12.3, 12.3, 12.3], "RPBE": [-2.37, 0.04, 12.1, 12.1, 12.2], "bonds_at_the_saddle": "I–H 1.74 Å", "log10_prefactor": 12.5}, {"step": "HI* + O* → OH* + I*", "rev-vdW-DF2": [-1.33, 0.1, 11.8, 11.9, 12.1], "r²SCAN+rVV10": [-1.49, 0.1, 11.8, 12.0, 12.1], "optB88-vdW": [-1.32, 0.12, 11.6, 11.8, 11.9], "RPBE": [-1.26, 0.18, 10.9, 11.2, 11.4], "bonds_at_the_saddle": "I–H 1.75 Å, H–O 1.74 Å", "log10_prefactor": 12.8}, {"step": "acac* + HI* → Hacac* + I*", "rev-vdW-DF2": [-1.21, 0.07, 11.5, 11.7, 11.7], "r²SCAN+rVV10": [-1.38, 0.09, 11.4, 11.5, 11.6], "optB88-vdW": [-1.08, 0.06, 11.6, 11.7, 11.8], "RPBE": [-1.11, 0.18, 10.4, 10.7, 10.9], "bonds_at_the_saddle": "I–H 1.74 Å, O–H 1.82 Å", "log10_prefactor": 12.3}, {"step": "HI* → HI(g)", "rev-vdW-DF2": [0.91, 0.91, 5.8, 7.4, 8.5], "r²SCAN+rVV10": [1.01, 1.01, 4.8, 6.6, 7.8], "optB88-vdW": [0.89, 0.89, 6.1, 7.6, 8.7], "RPBE": [0.32, 0.32, 12.2, 12.6, 12.9], "log10_prefactor": 15.4}], "H2*": [{"step": "H2* → 2 H*", "rev-vdW-DF2": [-1.01, 0.07, 12.9, 12.9, 13.0], "r²SCAN+rVV10": [-1.13, 0.05, 13.0, 13.1, 13.1], "optB88-vdW": [-0.99, 0.09, 12.7, 12.8, 12.8], "RPBE": [-0.95, 0.07, 12.9, 12.9, 12.9], "bonds_at_the_saddle": "H–H 1.02 Å", "log10_prefactor": 13.5}, {"step": "H2* → H2(g)", "values": "as above"}], "acac*": [{"step": "acac* + HI* → Hacac* + I*", "values": "as above"}, {"step": "acac* → CH3CCHC(CH3)O* + O*", "rev-vdW-DF2": [-1.75, 0.35, 10.2, 10.7, 11.1], "r²SCAN+rVV10": [-1.87, 0.32, 10.5, 11.0, 11.3], "optB88-vdW": [-1.69, 0.42, 9.4, 10.1, 10.6], "RPBE": [0.46, 9.0, 9.7, 10.2], "bonds_at_the_saddle": "C–O 1.85 Å", "log10_prefactor": 13.8}, {"step": "acac* → CH3C(O)CC(CH3)O* + H*", "values": "as above"}]}, "the_precursor_alone": {"about": "One dose and purge of the precursor on the clean face at 400 °C, in rev-vdW-DF2's simulation.", "gases_given_off_less_taken_up_per_nm2": {"H2(g)": 6.5, "MoO2(acac)2(g)": -0.93, "CO(g)": 0.32}, "left_on_each_nm2": {"O*": 5.2, "C2*": 4.1, "C*": 0.69}, "one_of_its_routes": "MoO2(acac)2(g) → Mo(s) + 7 H2(g) + 5 C2* + 6 O*", "steps": [{"step": "MoO2(acac)2(g) → MoO2(acac)2*", "values": "as above"}, {"step": "MoO2(acac)2* → MoO2(acac)* + acac*", "values": "as above"}, {"step": "MoO2(acac)* → MoO(acac)* + O*", "values": "as above"}, {"step": "MoO(acac)* → MoO* + acac*", "values": "as above"}, {"step": "acac* → CH3C(O)CC(CH3)O* + H*", "times": "2", "values": "as above"}, {"step": "CH3C(O)CC(CH3)O* → CH3CCC(CH3)O* + O*", "times": "2", "rev-vdW-DF2": [-1.7, 0.3, 9.8, 10.3, 10.7], "r²SCAN+rVV10": [-1.89, 0.22, 10.7, 11.1, 11.3], "optB88-vdW": [0.32, 9.7, 10.2, 10.6], "RPBE": [-1.64, 0.47, 8.0, 8.9, 9.4], "bonds_at_the_saddle": "C–O 1.88 Å", "log10_prefactor": 13.0}, {"step": "CH3CCC(CH3)O* → CH3CCCCH3* + O*", "times": "2", "rev-vdW-DF2": [-1.42, 0.23, 10.9, 11.2, 11.5], "r²SCAN+rVV10": [-1.5, 0.27, 10.5, 11.0, 11.3], "optB88-vdW": [-1.4, 0.22, 11.0, 11.3, 11.6], "RPBE": [-1.36, 0.24, 10.8, 11.2, 11.5], "bonds_at_the_saddle": "C–O 1.80 Å", "log10_prefactor": 13.3}, {"step": "CH3CCCCH3* → CH3CCCCH2* + H*", "times": "2", "rev-vdW-DF2": [-0.1, 0.6, 7.8, 8.7, 9.3], "r²SCAN+rVV10": [-0.15, 0.62, 7.5, 8.5, 9.1], "optB88-vdW": [-0.08, 0.67, 7.0, 8.0, 8.8], "RPBE": [-0.01, 0.68, 6.9, 8.0, 8.7], "bonds_at_the_saddle": "C–H 1.60 Å", "log10_prefactor": 13.9}, {"step": "CH3CCCCH2* → CH3CCCCH* + H*", "times": "2", "rev-vdW-DF2": [-0.72, 0.41, 9.8, 10.4, 10.7], "r²SCAN+rVV10": [-0.86, 0.34, 10.6, 11.0, 11.2], "optB88-vdW": [-0.63, 0.53, 8.5, 9.3, 9.8], "RPBE": [-0.56, 0.56, 8.2, 9.0, 9.6], "bonds_at_the_saddle": "C–H 1.46 Å", "log10_prefactor": 13.9}, {"step": "CH3CCCCH* → CH2CCCCH* + H*", "times": "2", "rev-vdW-DF2": [0.05, 0.62, 7.6, 8.5, 9.2], "r²SCAN+rVV10": [0.02, 0.64, 7.3, 8.3, 9.0], "optB88-vdW": [0.07, 0.69, 6.9, 7.9, 8.7], "RPBE": [0.15, 0.73, 6.5, 7.6, 8.4], "bonds_at_the_saddle": "C–H 1.58 Å", "log10_prefactor": 14.0}, {"step": "CH2CCCCH* → CHCCCCH* + H*", "times": "2", "rev-vdW-DF2": [-0.5, 0.52, 8.6, 9.3, 9.8], "r²SCAN+rVV10": [-0.64, 0.45, 9.3, 9.9, 10.3], "optB88-vdW": [-0.39, 0.67, 7.0, 8.0, 8.7], "RPBE": [-0.34, 0.69, 6.8, 7.8, 8.5], "bonds_at_the_saddle": "C–H 1.46 Å", "log10_prefactor": 13.8}, {"step": "CHCCCCH* → CHCCC* + CH*", "times": "2", "rev-vdW-DF2": [-0.7, 0.53, 8.0, 9.0, 9.6], "r²SCAN+rVV10": [-0.81, 0.53, 8.1, 9.0, 9.7], "optB88-vdW": [-0.76, 0.51, 8.2, 9.1, 9.7], "RPBE": [-0.75, 0.52, 8.1, 9.0, 9.7], "bonds_at_the_saddle": "C–C 1.97 Å", "log10_prefactor": 13.6}, {"step": "CHCCC* → CHC* + C2*", "times": "2", "rev-vdW-DF2": [-0.93, 0.56, 7.3, 8.3, 9.0], "r²SCAN+rVV10": [-1.02, 0.61, 6.8, 7.9, 8.7], "optB88-vdW": [-0.99, 0.56, 7.4, 8.4, 9.1], "RPBE": [-0.98, 0.57, 7.2, 8.2, 9.0], "bonds_at_the_saddle": "C–C 1.91 Å", "log10_prefactor": 13.3}, {"step": "CHC* → C2* + H*", "times": "2", "rev-vdW-DF2": [-0.15, 1.0, 3.8, 5.5, 6.6], "r²SCAN+rVV10": [-0.21, 1.02, 3.6, 5.3, 6.5], "optB88-vdW": [-0.14, 1.05, 3.3, 5.1, 6.3], "RPBE": [-0.1, 1.05, 3.3, 5.0, 6.3], "bonds_at_the_saddle": "C–H 1.39 Å", "log10_prefactor": 14.3}, {"step": "MoO* → Mo(s) + O*, as at a kink, with no saddle by assumption", "values": "as above"}, {"step": "CH* → C* + H*", "times": "2", "values": "as above"}, {"step": "2 C* → C2*", "values": "as above"}, {"step": "2 H* → H2*, with no saddle by assumption", "times": "7", "values": "as above"}, {"step": "H2* → H2(g)", "times": "7", "values": "as above"}]}, "by_thermodynamics": {"about": "Each reactant's most favourable overall reaction by itself or with the film, whatever its rate, among the calculated solids and this network's gases, by rev-vdW-DF2's free energy at 300 °C.", "MoO2(acac)2": {"reaction": "22 Mo(s) + MoO2(acac)2(g) → 10 Mo2C(s) + 3 MoO2(s) + 7 H2(g)", "electronic energy, and free energy at 200, 300 and 400 °C with each gas at 1 bar, in eV": {"rev-vdW-DF2": [-9.83, -14.19, -14.71, -15.26], "r²SCAN+rVV10": [-9.15, -13.51, -14.02, -14.58], "optB88-vdW": [-9.86, -14.22, -14.74, -15.29], "RPBE": [-4.79, -9.15, -9.66, -10.22]}, "agreement": "The functionals agree on the sign at 300 °C, where they differ by up to 5.08 eV, or 38% of its mean size."}, "HI": {"reaction": "1/2 Mo(s) + HI(g) → 1/2 MoI2(s) + 1/2 H2(g)", "electronic energy, and free energy at 200, 300 and 400 °C with each gas at 1 bar, in eV": {"rev-vdW-DF2": [-0.92, -0.44, -0.35, -0.26], "r²SCAN+rVV10": [-1.01, -0.53, -0.44, -0.35], "optB88-vdW": [-1.03, -0.55, -0.46, -0.37], "RPBE": [-0.55, -0.06, 0.03, 0.12]}, "agreement": "The functionals disagree on the sign at 300 °C, where they differ by up to 0.49 eV, or 153% of its mean size."}, "H2": "none"}, "decomposition_in_the_gas": {"method": "Single points in Gaussian bases in our DFT code, on PBE0-D3(BJ) structures, for the single steps that a search with the learned potential OrbMol-v2 found likeliest. Saddles have transition-state theory's rates, and bonds that break without one a ceiling, from rejoining at every collision. The rates are for 10 Pa of the vapour in 100 Pa of N2, and are forward ones alone, so less is lost where the products rejoin. Surfaces, chains and routes of several steps aren't counted, and can be far faster. Against 5 measured rates of silanes' and aluminium alkyls' eliminations at high pressure, the rates were off by a mean factor of 18.1 in ωB97M-V, 19.8 in PBE0-D3(BJ) and 86.0 in r²SCAN-D4. As free-energy barriers, in ωB97M-V, 8 differences between them of over 0.2 eV (0.68 on average) were 29% off, and 100% had the right sign. So ωB97M-V missed our pass mark (tenfold, with differences under 50% off and 85% right in sign). No transition metal's rate was checked, nor the slowing at low pressure. These rates aren't in the simulation.", "MoO2(acac)2": {"fastest_at_400_°C": "MoO2(acac)2 → MoO2(CH3C(O)CHC(CH2)O) + Hacac", "log10 of the calculated channels' forward rate per second at 200, 300 and 400 °C": {"ωB97M-V": [-7.6, -4.1, -1.4], "PBE0-D3(BJ)": [-6.2, -2.9, -0.6], "r²SCAN-D4": [-5.9, -2.7, -0.4], "ωB97M(2)": [-8.1, -4.5, -2.0], "CCSD(T)": [-8.0, -4.4, -1.9]}}, "HI": {"fastest_at_400_°C": "HI → H + I", "log10 of a ceiling on the calculated channels' forward rate per second at 200, 300 and 400 °C": {"ωB97M-V": [-24.1, -18.8, -15.0], "PBE0-D3(BJ)": [-24.3, -18.9, -15.1], "r²SCAN-D4": [-24.6, -19.2, -15.3], "ωB97M(2)": [-24.9, -19.4, -15.6], "CCSD(T)": [-25.1, -19.6, -15.7]}}, "H2": {"fastest_at_400_°C": "H2 → 2 H", "log10 of a ceiling on the calculated channels' forward rate per second at 200, 300 and 400 °C": {"ωB97M-V": [-39.8, -31.6, -25.8], "PBE0-D3(BJ)": [-38.0, -30.1, -24.5], "r²SCAN-D4": [-39.4, -31.3, -25.6], "ωB97M(2)": [-39.8, -31.6, -25.8], "CCSD(T)": [-40.2, -31.9, -26.1]}}}}, "simulated_growth": {"about": "Simulated every 25 °C. Growth is the metal's atoms a nm² in the last cycle, and counts from 0.15. It's unlimited, as in chemical vapour deposition, if it's over 30 or if a dose of the precursor by itself still deposits over a quarter as much after 200 to 1,900 s of it, on the shared steps, which lack any traps or routes that this cycle's add. That deposit may then still be changing, by tenfold or more. What one reactant deposits otherwise is named at about that share, and etching is a net loss of the metal. Such rates assume an endless supply of gas. Self-limited growth needn't be saturated, since the cycle may clear the residues that stop a reactant by itself. A window is where growth is self-limited, the metal's share of the deposit is within 9 at.% of the film's, the precursor doesn't go on depositing with its residues, and no foreign solid is named. One is named only if it's favoured at the end of every dose (in unlimited growth, of the precursor's), among the elements and the incomplete set of compounds, nearly all binary, that were calculated. The face also has to hold over one atom a nm² of each of its foreign elements, even if only in whole ligands, so a solid may be favoured within a window too. Of several, the one that gains most for each of its atoms is named, though another may be more stable. All four functionals put every checked deposition from a halide, a carbonyl or RuO4 too far uphill, by about half of its enthalpy's mean size, so a lack of growth, or etching, may be false even where they agree.", "doubt": "The precursor's carbon has no sink in the model's main runs, so any that stays shuts the face, and limits the growth by assumption. A lack of deposition by the precursor alone, or a window's upper end, is therefore no sign that it's stable. In the other limit, if its carbon can also become graphite with no barrier, which may be too easy, the precursor alone first goes on depositing at 625 °C in rev-vdW-DF2. Only bare C atoms and chains become graphite, so any other fragments can jam the face, and delay that by over 100 K.", "rev-vdW-DF2": {"outcomes": {"50 to 150 °C": "no growth of Mo, with solid C favoured", "175 to 625 °C": "no growth of Mo, with solid MoC favoured", "650 °C": "self-limited growth, with solid MoC favoured"}, "°C": [100, 150, 200, 250, 300, 350, 400], "Mo in a cycle": [0, 0, 0, 0, 0, 0, 0.012], "Mo from the precursor alone, with no sink for its carbon": [0, 0, 0, 0, 0, 0, 0], "Mo from the precursor alone, if its residues can form solids, and its carbon graphite, with no barrier": [0, 0, 0.011, 0, 0, 0, 0], "C left in broken ligands by its first dose": [5.0, 6.1, 9.4, 9.3, 9.2, 9.0, 9.0], "at_400_°C_where_the_cycles_give_no_growth": {"left_on_each_nm2": {"I*": 7.1, "O*": 4.9, "C2*": 4.2, "C*": 0.78}}}, "r²SCAN+rVV10": {"outcomes": {"50 to 150 °C": "no growth of Mo, with solid C favoured", "175 to 650 °C": "no growth of Mo, with solid MoC favoured"}, "°C": [100, 150, 200, 250, 300, 350, 400], "Mo in a cycle": [0, 0, 0, 0, 0, 0, 0.0061], "Mo from the precursor alone, with no sink for its carbon": [0, 0, 0, 0, 0, 0, 0], "Mo from the precursor alone, if its residues can form solids, and its carbon graphite, with no barrier": [0, 0.014, 0.014, 0, 0, 0, 0], "C left in broken ligands by its first dose": [5.1, 5.8, 9.4, 9.3, 9.3, 9.1, 9.0], "at_400_°C_where_the_cycles_give_no_growth": {"left_on_each_nm2": {"O*": 8.5, "I*": 7.1, "C2*": 2.7, "C*": 0.34}, "most_limiting_step": "The face is still slowly filling with O, of which the doses remove less than they bring."}}, "optB88-vdW": {"outcomes": {"50 to 125 °C": "no growth of Mo, with solid C favoured", "150 to 175 °C": "no growth of Mo, with solid MoC favoured", "200 to 575 °C": "no growth of Mo, with solid C favoured", "600 °C": "self-limited growth, with solid C favoured", "625 to 650 °C": "self-limited growth, with solid MoC favoured"}, "°C": [100, 150, 200, 250, 300, 350, 400], "Mo in a cycle": [0, 0, 0, 0, 0, 0, 0.0089], "Mo from the precursor alone, with no sink for its carbon": [0, 0, 0, 0, 0, 0, 0], "Mo from the precursor alone, if its residues can form solids, and its carbon graphite, with no barrier": [0, 0.0066, 0, 0, 0, 0], "C left in broken ligands by its first dose": [5.7, 9.7, 9.6, 9.3, 9.1, 8.8, 8.9], "at_400_°C_where_the_cycles_give_no_growth": {"left_on_each_nm2": {"I*": 7.1, "C2*": 4.4, "O*": 4.2, "C*": 1.0}, "most_limiting_step": "The face is still slowly filling with C, of which the doses remove less than they bring."}}, "RPBE": {"outcomes": {"50 to 225 °C": "no growth of Mo, with solid C favoured", "250 to 650 °C": "no growth of Mo, with solid Mo2C favoured"}, "°C": [100, 150, 200, 250, 300, 350, 400], "Mo in a cycle": [0, 0, 0, 0, 0, 0, 0], "Mo from the precursor alone, with no sink for its carbon": [0, 0, 0, 0, 0, 0, 0], "Mo from the precursor alone, if its residues can form solids, and its carbon graphite, with no barrier": [0, 0, 0, 0, 0, 0, 0], "still_changing_in_the_last_cycle": "525 °C", "C left in broken ligands by its first dose": [5.4, 7.1, 6.7, 5.6, 4.7, 4.5, 4.4], "at_400_°C_where_the_cycles_give_no_growth": {"left_on_each_nm2": {"I*": 5.3, "O*": 2.8, "C2*": 2.2, "C*": 0.4}, "most_limiting_step": "C* + O* → CO*, in the dose and purge of HI. Its barrier on the bare face is 2.42 eV. Made ten times faster both ways, it raises the growth a few cycles later from 1.9e-05 to 0.0014, the most of 8 tried that pile up no residue. Over the last 20 of 200 more cycles the mean growth is 0.0014 with that haste, and 2.2e-05 without."}}, "rev-vdW-DF2, if every adsorbate crowds every other": {"50 to 225 °C": "no growth of Mo, with solid C favoured", "250 to 650 °C": "no growth of Mo, with solid MoC favoured"}, "rev-vdW-DF2, if a metal atom can join or leave the film with one halogen, as at a kink": {"50 to 150 °C": "no growth of Mo, with solid C favoured", "175 to 625 °C": "no growth of Mo, with solid MoC favoured", "650 °C": "self-limited growth, with solid MoC favoured"}}, "one_simulated_cycle": {"about": "Cycle 4 of rev-vdW-DF2's simulation at 650 °C, on each nm². Only the largest amounts are given.", "doses": [{"dose": "MoO2(acac)2", "gases_given_off_less_taken_up": {"H2(g)": 1.1, "CO(g)": 0.94, "MoO2(acac)2(g)": -0.16}, "left_after_its_purge": {"C2*": 6.1, "I*": 3.6, "C*": 1.7}}, {"dose": "HI", "gases_given_off_less_taken_up": {"HI(g)": -2100, "H2(g)": 1100, "I2(g)": 790, "I(g)": 520}, "left_after_its_purge": {"C2*": 6.1, "I*": 5.7, "C*": 1.7}}, {"dose": "H2", "gases_given_off_less_taken_up": {"HI(g)": 2.1, "H2(g)": -1.4, "C2H2(g)": 0.3, "I(g)": 0.032, "C2H4(g)": 0.01, "CH3(g)": 0.0088}, "left_after_its_purge": {"C2*": 5.4, "I*": 3.6, "C*": 2.4}}]}, "simulated_window_up_to_400_°C": {"rev-vdW-DF2": "none", "r²SCAN+rVV10": "none", "optB88-vdW": "none", "RPBE": "none", "agreement": "No functional has one.", "rev-vdW-DF2, if every adsorbate crowds every other": "none", "rev-vdW-DF2, if a metal atom can join or leave the film with one halogen, as at a kink": "none"}}